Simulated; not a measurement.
{"series": "on bare Cu(111): MoCl₅ loses one Cl after another, the first as it arrives from the gas", "what_changes": "the number of ligands already lost", "about": "These values are gathered from the members' own records, and the series may have further members that aren't given here. A pair of members is compared in the methods that have both. The methods disagree on it if two put it in opposite orders, each by more than any stated margin, and it's otherwise too close to tell if one is within that margin. Signs are counted likewise. A percentage is null where the mean size is within the margin. Agreement between methods doesn't show that they're right.", "quantities": [{"quantity": "the barrier from the lowest earlier minimum on the surface to the saddle, in eV", "methods_and_checks": [{"for": ["0"], "about": "Plane-wave PAW DFT on slabs in the DFT code, with no zero-point terms. A learned potential proposed the structures, r²SCAN+rVV10 converged them, and any other method is a single point on those. This sort of step missed our check against measurements. Against 10 barriers from the gas to the dissociation of H₂, CH₄ and NH₃ on elemental metals, derived from experiments, r²SCAN+rVV10 was off by 0.34 eV on average (55% of their mean size), and too low in 9. Of 24 differences over 0.3 eV between those cases, r²SCAN+rVV10 had the right sign in 24, and was off by 0.26 eV (35%) on average. Most of the references are for a rigid face, where ours relaxes. That of H₂ on Ru is on the way in from the gas, where ours is a later saddle. No precursor was checked. RPBE has no dispersion term, so can put a state that dispersion binds, as it does a large adsorbed molecule, far too high. The methods' agreement is therefore also counted without it."}, {"for": ["1", "2"], "about": "Plane-wave PAW DFT on slabs in the DFT code, with no zero-point terms. A learned potential proposed the structures, r²SCAN+rVV10 converged them, and any other method is a single point on those. This sort of step hasn't been checked against measurements. Where 17 of our saddles' energies from the gas were set against experiments, mostly for small molecules on silicon and metals, r²SCAN+rVV10 was off by 0.38 eV on average (70% of their mean size), and too low in 16. On the same structures the error was 0.30 eV (55%) in rev-vdW-DF2, 0.28 eV (51%) in RPBE. RPBE has no dispersion term, so can put a state that dispersion binds, as it does a large adsorbed molecule, far too high. The methods' agreement is therefore also counted without it."}], "members": [{"member": "0", "r²SCAN+rVV10": 0.26, "rev-vdW-DF2": 0.23, "RPBE": 0.2}, {"member": "1", "note": "Its own record lists a doubt. Its saddle is very loose, or another motion's.", "r²SCAN+rVV10": 0.54, "rev-vdW-DF2": 0.47, "RPBE": 0.39}, {"member": "2", "r²SCAN+rVV10": 0.14, "rev-vdW-DF2": 0.37, "RPBE": 0.38}], "agreement": {"margin": 0.03, "all methods but RPBE": {"on_each_member's_sign": {"agree": 3, "disagree": 0}, "on_each_pair's_order": {"agree": 2, "disagree": 1}}, "all methods": {"on_each_member's_sign": {"agree": 3, "disagree": 0}, "on_each_pair's_order": {"agree": 1, "disagree": 1, "too_close_to_tell": 1}}, "rev-vdW-DF2 against r²SCAN+rVV10": {"on_each_member's_sign": {"agree": 3, "disagree": 0}, "on_each_pair's_order": {"agree": 2, "disagree": 1}, "mean_difference": 0.0433, "mean_absolute_difference_as_percent_of_the_mean_size": 35.1, "mean_absolute_difference_in_changes_between_members_as_percent_of_their_mean_size": 75.0}, "RPBE against r²SCAN+rVV10": {"on_each_member's_sign": {"agree": 3, "disagree": 0}, "on_each_pair's_order": {"agree": 1, "disagree": 1, "too_close_to_tell": 1}, "mean_difference": 0.01, "mean_absolute_difference_as_percent_of_the_mean_size": 47.9, "mean_absolute_difference_in_changes_between_members_as_percent_of_their_mean_size": 97.5}}}, {"quantity": "the largest rise on the whole way from the reactants to the products, any desorption included, in eV", "methods_and_checks": [{"for": ["0"], "about": "Plane-wave PAW DFT on slabs in the DFT code, with no zero-point terms. A learned potential proposed the structures, r²SCAN+rVV10 converged them, and any other method is a single point on those. This sort of step missed our check against measurements. Against 10 barriers from the gas to the dissociation of H₂, CH₄ and NH₃ on elemental metals, derived from experiments, r²SCAN+rVV10 was off by 0.34 eV on average (55% of their mean size), and too low in 9. Of 24 differences over 0.3 eV between those cases, r²SCAN+rVV10 had the right sign in 24, and was off by 0.26 eV (35%) on average. Most of the references are for a rigid face, where ours relaxes. That of H₂ on Ru is on the way in from the gas, where ours is a later saddle. No precursor was checked. RPBE has no dispersion term, so can put a state that dispersion binds, as it does a large adsorbed molecule, far too high. The methods' agreement is therefore also counted without it."}, {"for": ["1", "2"], "about": "Plane-wave PAW DFT on slabs in the DFT code, with no zero-point terms. A learned potential proposed the structures, r²SCAN+rVV10 converged them, and any other method is a single point on those. This sort of step hasn't been checked against measurements. Where 17 of our saddles' energies from the gas were set against experiments, mostly for small molecules on silicon and metals, r²SCAN+rVV10 was off by 0.38 eV on average (70% of their mean size), and too low in 16. On the same structures the error was 0.30 eV (55%) in rev-vdW-DF2, 0.28 eV (51%) in RPBE. RPBE has no dispersion term, so can put a state that dispersion binds, as it does a large adsorbed molecule, far too high. The methods' agreement is therefore also counted without it."}], "members": [{"member": "0", "r²SCAN+rVV10": 0.26, "rev-vdW-DF2": 0.23, "RPBE": 0.2}, {"member": "1", "note": "Its own record lists a doubt. Its saddle is very loose, or another motion's.", "r²SCAN+rVV10": 0.54, "rev-vdW-DF2": 0.47, "RPBE": 0.39}, {"member": "2", "r²SCAN+rVV10": 0.14, "rev-vdW-DF2": 0.37, "RPBE": 0.38}], "agreement": {"margin": 0.03, "all methods but RPBE": {"on_each_member's_sign": {"agree": 3, "disagree": 0}, "on_each_pair's_order": {"agree": 2, "disagree": 1}}, "all methods": {"on_each_member's_sign": {"agree": 3, "disagree": 0}, "on_each_pair's_order": {"agree": 1, "disagree": 1, "too_close_to_tell": 1}}, "rev-vdW-DF2 against r²SCAN+rVV10": {"on_each_member's_sign": {"agree": 3, "disagree": 0}, "on_each_pair's_order": {"agree": 2, "disagree": 1}, "mean_difference": 0.0433, "mean_absolute_difference_as_percent_of_the_mean_size": 35.1, "mean_absolute_difference_in_changes_between_members_as_percent_of_their_mean_size": 75.0}, "RPBE against r²SCAN+rVV10": {"on_each_member's_sign": {"agree": 3, "disagree": 0}, "on_each_pair's_order": {"agree": 1, "disagree": 1, "too_close_to_tell": 1}, "mean_difference": 0.01, "mean_absolute_difference_as_percent_of_the_mean_size": 47.9, "mean_absolute_difference_in_changes_between_members_as_percent_of_their_mean_size": 97.5}}}, {"quantity": "the reaction energy, in eV", "methods_and_checks": [{"for": ["0"], "about": "Plane-wave PAW DFT on slabs in the DFT code, with no zero-point terms. A learned potential proposed the structures, r²SCAN+rVV10 converged them, and any other method is a single point on those. This sort of step missed our check against measurements. Against 10 barriers from the gas to the dissociation of H₂, CH₄ and NH₃ on elemental metals, derived from experiments, r²SCAN+rVV10 was off by 0.34 eV on average (55% of their mean size), and too low in 9. Of 24 differences over 0.3 eV between those cases, r²SCAN+rVV10 had the right sign in 24, and was off by 0.26 eV (35%) on average. Most of the references are for a rigid face, where ours relaxes. That of H₂ on Ru is on the way in from the gas, where ours is a later saddle. No precursor was checked. RPBE has no dispersion term, so can put a state that dispersion binds, as it does a large adsorbed molecule, far too high. The methods' agreement is therefore also counted without it."}, {"for": ["1", "2"], "about": "Plane-wave PAW DFT on slabs in the DFT code, with no zero-point terms. A learned potential proposed the structures, r²SCAN+rVV10 converged them, and any other method is a single point on those. This sort of step hasn't been checked against measurements. Where 17 of our saddles' energies from the gas were set against experiments, mostly for small molecules on silicon and metals, r²SCAN+rVV10 was off by 0.38 eV on average (70% of their mean size), and too low in 16. On the same structures the error was 0.30 eV (55%) in rev-vdW-DF2, 0.28 eV (51%) in RPBE. RPBE has no dispersion term, so can put a state that dispersion binds, as it does a large adsorbed molecule, far too high. The methods' agreement is therefore also counted without it."}], "members": [{"member": "0", "r²SCAN+rVV10": -4.22, "rev-vdW-DF2": -2.87, "RPBE": -0.84}, {"member": "1", "note": "Its own record lists a doubt.", "r²SCAN+rVV10": 0.54, "rev-vdW-DF2": 0.43, "RPBE": 0.36}, {"member": "2", "r²SCAN+rVV10": 0.03, "rev-vdW-DF2": 0.22, "RPBE": 0.23}], "agreement": {"margin": 0.03, "all methods but RPBE": {"on_each_member's_sign": {"agree": 2, "disagree": 0, "too_close_to_tell": 1}, "on_each_pair's_order": {"agree": 3, "disagree": 0}}, "all methods": {"on_each_member's_sign": {"agree": 2, "disagree": 0, "too_close_to_tell": 1}, "on_each_pair's_order": {"agree": 3, "disagree": 0}}, "rev-vdW-DF2 against r²SCAN+rVV10": {"on_each_member's_sign": {"agree": 2, "disagree": 0, "too_close_to_tell": 1}, "on_each_pair's_order": {"agree": 3, "disagree": 0}, "mean_difference": 0.477, "mean_absolute_difference_as_percent_of_the_mean_size": 34.4, "mean_absolute_difference_in_changes_between_members_as_percent_of_their_mean_size": 30.7}, "RPBE against r²SCAN+rVV10": {"on_each_member's_sign": {"agree": 2, "disagree": 0, "too_close_to_tell": 1}, "on_each_pair's_order": {"agree": 3, "disagree": 0}, "mean_difference": 1.13, "mean_absolute_difference_as_percent_of_the_mean_size": 78.5, "mean_absolute_difference_in_changes_between_members_as_percent_of_their_mean_size": 74.8}}}]}